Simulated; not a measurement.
{"formula": "Ca3Fe2Ge7", "space_group": "Cmmm", "property": "Bader charges", "method": {"name": "r²SCAN, with Bader's analysis of the density", "program": "our DFT code", "known_error": "In our tests on over 100 crystals, our DFT code's and VASP's mean charges of an element differed by 0.01 e in the median, and by about 0.3 e at most, in perchlorates, where our DFT code's match a calculation with all the electrons."}, "notes": ["Sites are numbered by element in the order of the structure's list, and are given only where an element's atoms differ by 0.05 e or more.", "A Bader charge is not an oxidation state: in a salt it's usually smaller, and in an alloy it also counts how the atoms share the space.", "Our own script averages the atoms' charges, and gives any maximum of the density on a bond between two like atoms of a non-metal or metalloid to those atoms.", "Electrons between the atoms, as in an electride, count as an atom's unless the density has a maximum there.", "The remaining notes are on the crystal's structure and ground state.", "r²SCAN puts the magnetic metals Cr, Fe and Co too low in energy beside many of their compounds, so one that has been made can seem unstable, most of all where that element is among its competing phases.", "r²SCAN can give a metal moments that are too large, or that the real one lacks, and can choose the wrong order."], "structure": {"cell": {"a": 4.182, "b": 25.44, "c": 4.372}, "sites": [["Ca", "2a", 0, 0, 0], ["Ca", "4j", 0, 0.3158, 0.5], ["Fe", "4i", 0, 0.1269, 0], ["Ge", "2c", 0.5, 0, 0.5], ["Ge", "4i", 0, 0.2199, 0], ["Ge", "4i", 0, 0.4132, 0], ["Ge", "4j", 0, 0.0878, 0.5]], "relaxed_in": "r²SCAN", "starting_structure": "a calculated one from the Alexandria database"}, "values": {"mean_charges_e": {"Ca": 1.37, "Fe": -0.09, "Ge": -0.56}, "charges_of_unlike_sites_e": {"Ca1": 1.31, "Ca2": 1.4, "Ge1": -0.45, "Ge2": -0.89, "Ge3": -0.41, "Ge4": -0.44}, "mean_basin_volumes_Å3": {"Ca": 13.5, "Fe": 14.7, "Ge": 23.2}}, "ground_state": {"method": "r²SCAN", "program": "our DFT code", "energy_above_hull_meV_per_atom": 144, "magnetic_order": "antiferromagnetic"}, "run_times": {"this_property": ["Our DFT code, r²SCAN single point with Bader charges (24 atoms, 192 k-points, spin-polarised): 99 s on 16 vCPUs (AMD EPYC)."]}}